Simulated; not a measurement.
{"formula": "Na4Y3NpS8", "space_group": "R-3m", "property": "refractive index and optical absorption", "method": {"name": "r²SCAN by independent particles, moved to HSE06's gap, without excitons, local fields, phonons or spin–orbit coupling", "program": "dft", "known_error": "In our test on PbTe, whose gap spin–orbit coupling nearly closes, this method falsely made it a solar cell of 28% efficiency."}, "notes": ["In a magnet one shift for all transitions is crude, and those within an ion's own shell, which colour many such crystals, are missing. With Np, spin–orbit coupling could lower the edge by anything from almost nothing to about 1.2 eV, and no value from this spectrum is corrected for that. If p, d or f levels of Np form a band edge, spin–orbit coupling mixes them, which can brighten a weak or forbidden transition, though not one that parity forbids, and can shrink the spread between polarisations. r²SCAN misplaces the f levels of Np, so the transitions from or to them are unreliable.", "Spin–orbit coupling, which is left out, splits a partly filled f shell, and may change the gap and this spectrum markedly.", "The onsets share the error of HSE06's gap. We have no test on such magnets, and in our tests on four magnetic dioxides of actinides HSE06 missed the measured gap by 0.3 eV on average.", "The remaining notes are on the crystal's structure and ground state.", "A partly filled 5f shell has several states in r²SCAN, and a calculation can end in one that is up to 0.1 eV per atom above the lowest, with another gap and another ranking of the magnetic orders.", "The ground state's moments on neptunium are the spins alone, without the orbital moments that spin–orbit coupling brings. The real moments on neptunium, and their order, may be quite different, or they may vanish.", "r²SCAN puts the filled 5f levels of neptunium too high and the empty ones too low, so the real gap may be much wider than r²SCAN's.", "With spin–orbit coupling a gap in r²SCAN is usually too narrow, so it needn't be nearer the real one than the gap without.", "r²SCAN can choose the wrong magnetic order, or give one to a crystal that really has none."], "caution": "Some of these results are doubtful; see the notes after them.", "structure": {"cell": {"a": 8.02, "c": 19.84}, "sites": [["Na", "3a", 0, 0, 0], ["Na", "9e", 0.5, 0, 0], ["Y", "9d", 0.5, 0, 0.5], ["Np", "3b", 0, 0, 0.5], ["S", "6c", 0, 0, 0.2427], ["S", "18h", 0.1637, 0.8363, 0.0901]], "relaxed_in": "r²SCAN", "starting_structure": "a calculated one from the Alexandria database"}, "values": {"refractive_index_at_long_wavelengths": 2.26, "electronic_permittivity": 5.09, "refractive_index_at_589_nm": 2.51, "refractive_index_at_589_nm_by_polarisation": {"across c": 2.66, "along c": 2.2}, "birefringence_at_long_wavelengths": 0.211, "birefringence_at_589_nm": 0.458, "abbe_number": null, "onset_of_direct_absorption_at_1_per_μm_eV": 1.9, "onset_above_band_gap_eV": 0.03, "onset_of_direct_absorption_at_10_per_μm_eV": 2.75, "direct_absorption_at_589_nm_per_μm": 3.2, "efficiency_of_an_ideal_solar_cell_0.5_μm_thick_by_direct_absorption_percent": 24.0}, "ground_state": {"method": "r²SCAN", "program": "dft", "energy_above_hull_meV_per_atom": 3, "magnetic_order": "ferromagnetic", "kind_of_order_is_decided_in_this_method": false}, "notes_on_the_results": {"notes": ["Spin–orbit coupling takes much of r²SCAN's gap, so this spectrum, which lacks it, may be far from the real one.", "Every transition is moved up by 0.88 eV, which makes the least direct gap 1.86 eV, as in HSE06. That is also its band gap. The calculated cell is nearly 4 copies of a smaller one, whose bands it folds together, so the least direct gap here may be an indirect gap of that smaller cell.", "The transition across r²SCAN's least direct gap, at Γ in this cell's folded zone, is weak: its Kane energy 2|p|²/m is 0.37 eV, as a mean over polarisations (0.55 across c and 0.00 along c). Several states lie at each end, and the Kane energy is summed over those at one end. The first transition at that point whose mean Kane energy is 1 eV or more lies 1.29 eV higher.", "Some polarisation reaches 1 per μm at 1.88 eV, and at 2.73 eV all of them do, a spread of 0.84 eV. By axis, it is first reached at 1.88 eV across c and 2.73 eV along c.", "Up to 9 eV, the mean ε₂, smoothed by 0.1 eV, has peaks of 1.5 at 2.5 eV, 1.2 at 3.2 eV, 6.5 at 5.2 eV and 7.9 at 7.7 eV.", "Light of 589 nm lies above the direct gap, so the index there is the real part of a complex one, which we haven't tested and which can change fast with the wavelength. The mean index doesn't rise from 656 nm to 486, where it is 2.50 and 2.37, so it has no Abbe number.", "Sunlight (AM1.5G) offers 17.9 mA/cm² above the band gap of 1.86 eV, of which a film 500 nm thick on a mirror, with no reflection at its front, absorbs 16.6. With only the radiative loss of a perfect absorber with that gap, a film's efficiency would be 24.0%.", "The remaining notes are on the crystal's structure and ground state.", "The magnetic order is undecided, since the lowest states are too close to rank with confidence.", "The gap depends on the order: in r²SCAN and on the same k-points, another state, with opposed spins and no net moment, has a gap that is 0.06 eV wider."]}, "run_times": {"this_property": ["HSE06 single point with band energies, 2 runs (16 atoms, 3×3×3 k-mesh, bands at 3 k-points, spin-polarised): 3.4 to 4.8 min each on 16 vCPUs (Intel Xeon).", "PBEsol+U single point, 3 runs (16 atoms, 2×2×2 k-mesh, spin-polarised): 17 to 72 s each on 4 vCPUs (Intel Xeon), summing to 1.8 min.", "PBEsol+U search for the lowest filling of the orbitals (16 atoms, 2×2×2 k-mesh, spin-polarised, light settings): 24 s on 4 vCPUs (Intel Xeon).", "r²SCAN single point with independent-particle optics, 2 runs (16 atoms, 128 k-points, spin-polarised): 34 s (1 k-point for the optics, 51 empty bands) and 5.0 min (96 empty bands, k·p interpolation between the k-points) on 16 vCPUs (Intel Xeon).", "Together these used 3.8 vCPU-hours."]}}